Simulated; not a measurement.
{"formula": "La2Al3Ge", "space_group": "R-3m", "property": "relaxed structure and formation energy", "method": {"name": "r²SCAN", "program": "dft", "known_error": "On alloys and other crystals with few anions or none in our tests, it missed measured formation enthalpies by 0.05 eV per atom and volumes by 1.5% on average. Its competing phases and elements may have used any of our builds. Put on one zero, their energies agreed within 0.13 meV per atom in nine of ten, but about one magnetic run in fifty ended in another state."}, "notes": ["A learned potential took the relaxation's first steps, and DFT finished it. No distortion of lower symmetry was looked for, except any that an order of spins or orbitals brings, so the crystal may be unstable against one.", "The hull is built from a list of measured and predicted phases of these elements, in the same method. Most of those were relaxed by a learned potential and then loosely by DFT, which in a few left the potential's cell as it was.", "The states at the Fermi level are averaged over about 0.1 eV.", "The formation energy is relative to double hcp La, fcc Al and diamond Ge."], "values": {"formation_energy_eV_per_atom": -0.563, "energy_above_hull_meV_per_atom": 109, "cohesive_energy_eV_per_atom": 4.32, "band_gap_eV": 0.0, "states_at_fermi_level_per_eV_per_atom": 0.47, "unenhanced_sommerfeld_coefficient_mJ_per_K2_per_mol_of_atoms": 1.1, "density_g_per_cm3": 5.4, "volume_Å3_per_atom": 22.12, "magnetic_order": "none", "dimensions_of_bonding": 3, "is_polar": false, "nearest_neighbours_Å": {"Al–Al": 2.85, "Al–Ge": 2.88, "La–Al": 3.32}, "neighbours": {"La": "9 Al (6 at 3.32 and 3 at 3.43 Å), 3 Ge at 3.35 Å and 4 La (1 at 3.43 and 3 at 3.53 Å)", "Al": "4 Al at 2.85 Å, 2 Ge at 2.88 Å and 6 La (4 at 3.32 and 2 at 3.43 Å) [icosahedron]", "Ge": "6 Al at 2.88 Å and 6 La at 3.35 Å [icosahedron]"}, "lowest_mixture_of_other_formulas": [{"formula": "LaAl2", "space_group": "Fd-3m", "share_of_atoms": 0.5, "formation_energy_eV_per_atom": -0.541, "structure_is_from": "the Materials Project"}, {"formula": "LaAlGe", "space_group": "I4_1md", "share_of_atoms": 0.5, "formation_energy_eV_per_atom": -0.803, "structure_is_from": "the Materials Project"}], "energy_above_that_mixture_meV_per_atom": 109}, "structure": {"cell": {"a": 5.694, "c": 14.18}, "sites": [["La", "6c", 0, 0, 0.3789], ["Al", "9d", 0.5, 0, 0.5], ["Ge", "3a", 0, 0, 0]], "relaxed_in": "r²SCAN", "before_relaxation": {"source": "a calculated one from the Alexandria database", "space_group": "R-3m", "cell": {"a": 5.702, "c": 14.226}, "sites": [["La", "6c", 0, 0, 0.3777], ["Al", "9d", 0.5, 0, 0.5], ["Ge", "3a", 0, 0, 0]]}}, "notes_on_the_results": {"notes": ["Another structure of this formula, one built by analogy with a form of Pr₂Al₃Ge, in space group Pmm2, lies 107 meV per atom below the crystal. That structure has a formation energy of −0.670 eV per atom and 24.7 Å³ per atom, and is listed with 6 atoms in its primitive cell. On its own mesh of k-points, that structure's gap is zero in r²SCAN.", "No lower state came from starting with parallel or opposed spins."]}, "run_times": {"relaxation_and_ground_state": ["The learned potential PET-MAD, first guess at the structure, which DFT may not use (6 atoms): 11 s on 4 vCPUs (AMD EPYC).", "r²SCAN single point, 9 runs: from 7 s (6 atoms, 6×6×6 k-mesh, light settings) to 20 s (6 atoms, 6×6×6 k-mesh, spin-polarised, light settings) on 4 vCPUs (Intel Xeon), summing to 1.9 min.", "r²SCAN single point, 2 runs (12 atoms, 108 k-points, spin-polarised, light settings): 11 to 12 s each on 16 vCPUs (Intel Xeon).", "r²SCAN relaxation (6 atoms, 7×7×7 k-mesh, 6 steps): 15 s on 4 vCPUs (Intel Xeon).", "r²SCAN single point with band energies (6 atoms, 7×7×7 k-mesh, bands at 189 k-points): 15 s on 4 vCPUs (Intel Xeon).", "Together these used 16 vCPU-minutes."]}}